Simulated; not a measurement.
{"reaction": "Hf(NHMe)(NMe2)3 → HfH(NMe2)3 + HN=CH2", "what": "β-Hydride elimination from NHMe in tris(dimethylamido)(methylamido)hafnium, in the gas", "ligands": {"NHMe": "methylamido", "NMe2": "dimethylamido"}, "about": "Each species is calculated as one uncharged molecule in vacuum, in its lowest form found, whatever its form in a real solid, liquid or vapour. Molecules are chosen to fill series, and some have never been made.", "series": ["β-Hydride elimination from NHMe in M(NHMe)(NMe2)3, in the gas", "β-Hydride elimination from X in Hf(NMe2)3X, in the gas", "β-Hydride elimination from NHMe in Hf(NHMe)Z3, in the gas"], "method": {"program": "The DFT code, in Gaussian basis sets, with all electrons and scalar relativity (X2C).", "structures": "Shapes, conformers and spins were searched with the learned potential OrbMol-v2. The lowest few of each spin were then relaxed in PBE0-D3(BJ), which also gave the harmonic vibrations. That used x2c-TZVPPall on C and H, and the energies' basis on other atoms.", "energies": "Single points on those structures, each with a search for lower electronic states, in x2c-TZVPPall (quadruple zeta from K on) with added diffuse functions, and with no counterpoise correction. Open shells are unrestricted, and so is a singlet where that lowers it. Each species has the spin that is lowest in ωB97M-V, which is the main method. ωB97M(2) is a double hybrid.", "CCSD(T)": "On restricted Hartree–Fock orbitals, in x2c-TZVPPall, plus MP2's change on going to x2c-QZVPPall with added diffuse functions. Hf to Hg instead have cc-pwCVTZ-PP and cc-pwCVQZ-PP, with core potentials. The valence is correlated, with any shells just under it, and the rest is frozen. It isn't extrapolated to a complete basis.", "thermal_terms": "An ideal gas at 1 bar, of rigid rotors with PBE0-D3(BJ)'s unscaled harmonic vibrations. The entropy of modes under about 100 cm⁻¹ is damped by Grimme's formula. Only one conformer counts, so entropies and free energies of floppy molecules are rough. All the methods share these terms, and the spin–orbit shift.", "charges_and_bond_orders": "Intrinsic charges and spin populations come from the DFT code's own form of intrinsic atomic orbitals, and bond orders are Wiberg–Mayer indices in similar orbitals.", "spin_orbit_coupling": "Its shift is that of self-consistent two-component PBE0, in a triple-zeta basis with spin–orbit core potentials on heavy atoms. A light degenerate radical has its first-order lowering instead, and a free F, Cl or Br atom has its hydride's shift plus that lowering (an atom's from the DFT code's built-in PBE atom)."}, "check_against_measurements": "This kind of step is unchecked, as the check had no such case. On 16 measured enthalpies of reductive elimination (of H2, CH4, SiH4 or a halogen, mostly from groups 13 and 14), ωB97M-V is off by a mean of 11 kJ/mol (3.7%), and passes the marks that were set beforehand.", "check_of_the_search": "Of 139 random reactions that were searched again, with 2.5 times the effort and other random starts, 0 of 263 species and 2 of 32 saddles came out over 4 kJ/mol lower. The largest fall in a barrier was 41 kJ/mol (13%). The reaction enthalpies moved by a mean of 0.1 kJ/mol (0.04%). That leaves out 1 whose repeat hadn't ended.", "products_less_reactants": {"enthalpy_at_298_K_kJ_per_mol": {"ωB97M-V": 195.0, "PBE0-D3(BJ)": 208.7, "r²SCAN-D4": 204.4, "ωB97M(2)": 197.6, "CCSD(T)": 195.9}, "agreement": "The 5 values agree on its sign. They span 14 kJ/mol, or 7% of ωB97M-V's.", "its_parts_kJ_per_mol": {"ωB97M-V electronic energy": 212.6, "spin–orbit shift": -0.1, "PBE0-D3(BJ) zero-point energy": -17.7, "heating to 298 K": 0.3}, "PBE0-D3(BJ)_entropy_at_298_K_J_per_mol_K": 145, "ωB97M-V_Gibbs_energy_at_1_bar_kJ_per_mol": {"298 K": 152, "500 K": 121, "700 K": 90}, "D3(BJ)_dispersion's_part_of_PBE0's_value_kJ_per_mol": 11.5}, "barrier": {"path": "One step, in the reactant's spin, in which a hydrogen moves from the ligand's β carbon to the centre, through a four-membered ring. No other mechanism was searched, and one may be faster.", "search": "It's the lowest found in 40 tries with the learned potential OrbMol-v2, refined in PBE0-D3(BJ). It was followed downhill to both sides in PBE0-D3(BJ) too.", "check_against_measurements": "This reaction counts as unchecked, as the check had too few cases like it. A check on 9 measured activation energies (of β-hydride elimination from alkyls of B, Al and Ga, and of the decay of SiH4, Si2H6 and GeH4) missed its marks, as only 5 gave a saddle in PBE0. With ωB97M-V added for such saddles, 9 of the same cases give one, and ωB97M-V is off by a mean of 10 kJ/mol (6.3%), and most on Si2H6, whose saddle lies under its products. Its changes between like molecules are 83% off, and too few are clear for a verdict.", "notes": ["In enthalpy the saddle lies below the separate products, so parting those takes more than this barrier."], "from_the_separate_reactants_to_the_saddle_without_tunnelling": {"enthalpy_at_298_K_kJ_per_mol": {"ωB97M-V": 173.4, "PBE0-D3(BJ)": 188.6, "r²SCAN-D4": 181.5, "ωB97M(2)": 176.2, "CCSD(T)": 176.3}, "agreement": "The 5 values agree on its sign. They span 15 kJ/mol, or 9% of ωB97M-V's.", "its_parts_kJ_per_mol": {"ωB97M-V electronic energy": 187.6, "spin–orbit shift": 0.2, "PBE0-D3(BJ) zero-point energy": -11.7, "heating to 298 K": -2.6}, "PBE0-D3(BJ)_entropy_at_298_K_J_per_mol_K": -24, "ωB97M-V_Gibbs_energy_at_1_bar_kJ_per_mol": {"298 K": 181, "500 K": 184, "700 K": 187}, "D3(BJ)_dispersion's_part_of_PBE0's_value_kJ_per_mol": -4.4}, "saddle_in_PBE0-D3(BJ)": {"imaginary_wavenumber_cm⁻¹": 169, "breaking": [{"bond": "C–H", "length_Å": 2.369, "order": 0.07}, {"bond": "Hf–N", "length_Å": 2.414, "order": 0.3}], "forming": [{"bond": "Hf–H", "length_Å": 1.92, "order": 0.65}], "moving_hydrogen's_intrinsic_charge_e": -0.39, "centre's_intrinsic_charge_e": 1.32, "atoms_Å": "Hf 0.000 0.000 0.000; C 2.640 -0.768 -0.894; N 2.359 0.359 -0.368; H 0.705 -1.786 0.017; H 3.423 -1.434 -0.527; H 2.112 -1.076 -1.793; H 2.908 0.555 0.464; C -2.250 -2.168 0.771; N -1.784 -0.837 0.502; C -2.843 0.139 0.610; H -2.673 -2.254 1.784; H -1.429 -2.879 0.684; H -3.043 -2.472 0.070; H -3.658 -0.055 -0.104; H -3.283 0.160 1.618; H -2.472 1.152 0.403; C -0.184 1.011 2.913; N 0.344 1.260 1.592; C 1.023 2.527 1.536; H 0.614 0.965 3.669; H -0.879 1.804 3.229; H -0.724 0.062 2.941; H 1.401 2.732 0.532; H 1.881 2.567 2.228; H 0.359 3.360 1.813; C 0.332 1.874 -2.477; N -0.353 0.762 -1.867; C -1.437 0.305 -2.707; H 0.770 1.596 -3.447; H -0.349 2.717 -2.664; H 1.146 2.231 -1.844; H -2.165 1.106 -2.901; H -1.069 -0.037 -3.685; H -1.966 -0.527 -2.239"}}, "rates": {"method": "Transition-state theory for this one path, with no tunnelling or recrossing. It's capped where the step or its reverse would outrun the collisions of hard spheres 5 Å across. It's the forward rate alone, in the high-pressure limit, so a small molecule at a reactor's pressure can be far slower, and a surface far faster. The rates aren't checked against measurements, and an error of 10 kJ/mol changes one 8-fold at 300 °C. The methods share their entropies, whose error can be tenfold too, and isn't in the spread.", "200 °C": {"log10_of_the_rate_per_s": {"ωB97M-V": -7.3, "PBE0-D3(BJ)": -8.9, "r²SCAN-D4": -8.2, "ωB97M(2)": -7.6, "CCSD(T)": -7.6}, "spread_across_methods_in_powers_of_ten": 1.7, "in_ωB97M-V": {"set_by": "the saddle", "ΔH_kJ_per_mol": 173, "log10_of_the_prefactor_of_exp(−ΔH/RT)_per_s": 11.8}}, "300 °C": {"log10_of_the_rate_per_s": {"ωB97M-V": -3.8, "PBE0-D3(BJ)": -5.2, "r²SCAN-D4": -4.5, "ωB97M(2)": -4.1, "CCSD(T)": -4.1}, "spread_across_methods_in_powers_of_ten": 1.4, "in_ωB97M-V": {"set_by": "the saddle", "ΔH_kJ_per_mol": 173, "log10_of_the_prefactor_of_exp(−ΔH/RT)_per_s": 11.9}}, "400 °C": {"log10_of_the_rate_per_s": {"ωB97M-V": -1.3, "PBE0-D3(BJ)": -2.5, "r²SCAN-D4": -2.0, "ωB97M(2)": -1.6, "CCSD(T)": -1.6}, "spread_across_methods_in_powers_of_ten": 1.2, "in_ωB97M-V": {"set_by": "the saddle", "ΔH_kJ_per_mol": 172, "log10_of_the_prefactor_of_exp(−ΔH/RT)_per_s": 12.0}}}, "species": [{"species": "Hf(NHMe)(NMe2)3", "name": "tris(dimethylamido)(methylamido)hafnium", "formula": "C7H22HfN4", "spin": "singlet", "starts_relaxed": {"by the learned potential": 32, "by DFT, until clearly higher": 2}, "in_PBE0-D3(BJ)": {"bonds_to_the_centre": [{"ligand": "NHMe", "count": 1, "distances_Å": {"Hf–N": 2.036}, "bond_order": 1.0, "relaxed_force_constant_N_per_m": 299, "ligand's_intrinsic_charge_e": -0.35}, {"ligand": "NMe2", "count": 2, "distances_Å": {"Hf–N": 2.042}, "bond_order": 0.92, "relaxed_force_constant_N_per_m": 288, "ligand's_intrinsic_charge_e": -0.36}, {"ligand": "NMe2", "count": 1, "distances_Å": {"Hf–N": 2.031}, "bond_order": 0.97, "relaxed_force_constant_N_per_m": 297, "ligand's_intrinsic_charge_e": -0.33}], "angles_degrees": {"N–Hf–N": [108, 109, 110, 111]}, "centre's_charge_e": {"intrinsic": 1.38, "Bader": 2.45}, "dipole_moment_D": 0.37, "highest_filled_level_eV": -5.71, "orbital_gap_eV": 5.41, "zero_point_energy_kJ_per_mol": 779.0, "entropy_at_298_K_J_per_mol_K": 613, "strongest_harmonic_infrared_bands_[cm⁻¹,km/mol]": [[988, 358], [1214, 141], [1291, 156], [2962, 640], [2994, 429]], "atoms_Å": "Hf 0.000 0.000 0.000; C 2.087 -2.360 -0.260; N 1.788 -0.975 0.034; H 1.183 -2.876 -0.595; H 2.458 -2.910 0.614; H 2.831 -2.470 -1.059; H 2.614 -0.489 0.358; C -2.299 -1.450 1.579; N -1.522 -1.308 0.376; C -1.937 -2.237 -0.646; H -3.371 -1.281 1.396; H -1.981 -0.730 2.337; H -2.202 -2.456 2.014; H -1.800 -3.283 -0.332; H -2.998 -2.112 -0.908; H -1.359 -2.093 -1.565; C 0.324 1.129 2.736; N 0.034 1.498 1.372; C -0.202 2.910 1.223; H 1.214 1.648 3.121; H -0.510 1.361 3.415; H 0.521 0.053 2.820; H -0.419 3.155 0.181; H 0.671 3.503 1.530; H -1.053 3.249 1.833; C 0.625 0.885 -2.970; N -0.281 0.780 -1.857; C -1.595 1.284 -2.175; H 0.255 0.334 -3.849; H 0.766 1.929 -3.285; H 1.602 0.477 -2.708; H -1.574 2.352 -2.439; H -2.047 0.748 -3.023; H -2.276 1.172 -1.324"}}, {"species": "HfH(NMe2)3", "name": "tris(dimethylamido)hydridohafnium", "formula": "C6H19HfN3", "spin": "singlet", "starts_relaxed": {"by the learned potential": 32, "by DFT, until clearly higher": 1}, "in_PBE0-D3(BJ)": {"bonds_to_the_centre": [{"ligand": "H", "count": 1, "distances_Å": {"Hf–H": 1.872}, "bond_order": 0.78, "relaxed_force_constant_N_per_m": 151, "ligand's_intrinsic_charge_e": -0.39}, {"ligand": "NMe2", "count": 3, "distances_Å": {"Hf–N": 2.015}, "bond_order": 1.02, "relaxed_force_constant_N_per_m": 317, "ligand's_intrinsic_charge_e": -0.29}], "angles_degrees": {"H–Hf–N": [107, 108], "N–Hf–N": [111, 112]}, "centre's_charge_e": {"intrinsic": 1.27, "Bader": 2.35}, "dipole_moment_D": 2.06, "highest_filled_level_eV": -6.21, "orbital_gap_eV": 5.93, "zero_point_energy_kJ_per_mol": 656.1, "entropy_at_298_K_J_per_mol_K": 531, "strongest_harmonic_infrared_bands_[cm⁻¹,km/mol]": [[561, 232], [981, 352], [1633, 328], [2972, 527], [3013, 228]], "atoms_Å": "Hf 0.000 0.000 0.000; H -0.229 1.854 0.106; C -0.241 -0.043 -2.903; N 0.678 -0.415 -1.851; C 1.890 -1.005 -2.351; H 0.199 0.689 -3.593; H -0.562 -0.912 -3.495; H -1.146 0.421 -2.488; H 2.434 -0.319 -3.015; H 2.555 -1.274 -1.528; H 1.687 -1.920 -2.926; C 2.643 0.070 1.224; N 1.340 -0.526 1.411; C 1.273 -1.369 2.574; H 3.426 -0.688 1.081; H 2.934 0.696 2.078; H 2.654 0.721 0.340; H 0.275 -1.800 2.680; H 1.499 -0.811 3.494; H 1.990 -2.200 2.515; C -2.663 -1.676 -0.461; N -1.797 -0.849 0.334; C -2.336 -0.572 1.646; H -3.644 -1.207 -0.619; H -2.843 -2.650 0.015; H -2.220 -1.865 -1.441; H -1.659 0.076 2.220; H -3.300 -0.049 1.592; H -2.484 -1.489 2.233"}}, {"species": "HN=CH2", "name": "methanimine", "formula": "CH3N", "smiles": "C=N", "spin": "singlet"}], "run_times": ["search over shapes, conformers and spins, with the learned potential OrbMol-v2, 3 runs (5 to 34 atoms): 16 to 491 s each on 4 vCPUs (AMD EPYC).", "PBE0-D3(BJ) relaxations and vibrations, in the DFT code, 2 runs (29 to 34 atoms): 204 to 935 s each on 16 vCPUs (AMD EPYC).", "single points in four functionals, with PBE0's charges and bond orders, in the DFT code, 3 runs (29 to 34 atoms): 120 to 265 s each on 16 vCPUs (AMD EPYC).", "PBE0-D3(BJ) relaxations and vibrations, in the DFT code (5 atoms): 31 s on 4 vCPUs (AMD EPYC).", "single points in four functionals, with PBE0's charges and bond orders, in the DFT code (5 atoms): 21 s on 4 vCPUs (AMD EPYC).", "PBE0 single points without and with spin–orbit coupling, in the DFT code, 2 runs (34 atoms): 36 to 47 s each on 16 vCPUs (AMD EPYC).", "CCSD(T) in a triple-zeta basis, and MP2 in a quadruple-zeta one, in the DFT code (34 atoms): 73 s on one H100.", "PBE0 single points without and with spin–orbit coupling, in the DFT code (29 atoms): 20 s on 8 vCPUs (AMD EPYC).", "CCSD(T) in a triple-zeta basis, and MP2 in a quadruple-zeta one, in the DFT code, 2 runs (29 to 34 atoms): 48 to 69 s each on one H200.", "PBE0 single points without and with spin–orbit coupling, in the DFT code (5 atoms): 6 s on 4 vCPUs (AMD EPYC).", "CCSD(T) in a triple-zeta basis, and MP2 in a quadruple-zeta one, in the DFT code (5 atoms): 10 s on 4 vCPUs (AMD EPYC).", "search for the saddle point, with the learned potential OrbMol-v2 (34 atoms): 1,699 s on 4 vCPUs (AMD EPYC).", "PBE0-D3(BJ) saddle search and vibrations, in the DFT code (34 atoms): 1,335 s on 16 vCPUs (AMD EPYC)."]}